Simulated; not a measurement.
{"step": "CHCCHCC* → CCCHCC* + H*", "face": "NiAl(110)", "about": "Part of a network of reactions for the thermal atomic layer deposition of NiAl on itself. The slab was cut from the crystal at rev-vdW-DF2's lattice (a = 2.881 Å), and is 6.2 Å thick, with its lowest 50% of atoms held and Al and Ni outermost. In rev-vdW-DF2 it had the lowest surface energy of 8 endings of 5 low-index faces that aren't polar, each in its smallest cell, at chemical potentials midway between those of the film's equilibria with its two neighbouring solids. In rev-vdW-DF2's tests of this slab with Cl, CO and an adatom, a finer k-mesh than the energies' moved an energy of adsorption by up to 0.02 eV (1.2%), a wider cell (where the site was the same) by 0.01 eV (1.1%), and more held layers by 0.04 eV (2.9%), where the percentages are of those energies' mean size.", "method": "Plane-wave PAW DFT in our DFT code. rev-vdW-DF2 made the structures and vibrations, from starts that learned potentials proposed, and r²SCAN+rVV10, optB88-vdW and RPBE are single points on those structures. optB88-vdW is close kin to rev-vdW-DF2, so their agreement shows little, and RPBE has no dispersion, so it binds large fragments too weakly. A star marks what is adsorbed. Each fragment is alone in its cell on a clean face, where a film that grows is crowded and rough. Energies are electronic, with no zero-point energy unless they say so. The slab is Al32Ni32, with its lowest 32 atoms held, in a cell of 0.94 nm² by 22.5 Å, with a dipole correction. Its k-mesh is 2×2 shifted for structures and 3×3 for energies, which are extrapolated from a Gaussian smearing of 0.2 eV. Each energy had a search for lower electronic states. rev-vdW-DF2's also tested for a magnet, and the other methods have spin only where it found one. Wavenumbers are with the slab held still, so by the reduced mass the stretch of a bond to one of its atoms is too low, by up to about half where that atom is much the lighter. Reactants and products are each at their lowest found, and apart, from runs that aren't among those timed here. Atoms count as bonded within 1.22 times the sum of their covalent radii plus 0.1 Å, and hollows of different stacking aren't told apart.", "search": "The learned potential PET-MAD began 18 scans and 40 guesses with the bonds half made, and refined the lowest, which it also tried at 24 other places. Another learned potential climbed from 32 copies of the lowest tops. DFT tried 3 of the lowest paths, and a lower one may exist. Moves between sites and conformers are taken to be faster than the step. One calculator jumped between all these structures, which is the likely cause of any warning on its trajectory's energy.", "known_errors": ["Against 15 barriers of small molecules on Ru, Rh, Ir and NiAl, derived from measurements (three are those of functionals that match molecular beams, one of them RPBE), the mean absolute error was 0.41 eV (46% of the mean size) in rev-vdW-DF2, 0.50 (55%) in r²SCAN+rVV10, 0.35 (39%) in optB88-vdW and 0.16 (18%) in RPBE. On average rev-vdW-DF2 put the 7 from the gas 0.56 eV (77%) too low, the 5 splittings on the surface 0.29 eV (31%) too low and the 3 recombinations 0.28 eV (22%) too high. In rev-vdW-DF2, 29 differences between them of over 0.2 eV (0.87 on average) were 58% off, and 86% had the right sign. So rev-vdW-DF2 missed our pass mark (0.2 eV and 25%, with differences under 50% off and 85% right in sign). RPBE met it. Trends between faces are barely tested. No measured case had a halogen, a precursor or a large ligand, or was on Mo or a silicide.", "A random 162 steps were searched again on PET-MAD alone, about three times as hard and from another seed. In rev-vdW-DF2 its top was over 0.1 eV lower (about 14% of a typical barrier) in 24, and that much higher in 11. Only 10 of the lower ones were converged saddles that lead to the products, and those were at most 0.5 eV lower.", "As a test of the program alone, VASP made r²SCAN+rVV10 single points on the same structures for 1099 steps of smaller fragments without spin. Its barriers differed from our DFT code's by a mean 0.004 eV (0.6% of their mean size), and by at most 0.03."], "outcome": "The top is a saddle that was converged on DFT's forces, with a negative curvature along its mode. DFT relaxations from its two sides gave the structures before and after it. Those could stop at 0.05 eV/Å, so either may be a shelf and no true minimum.", "top_above_the_reactants_eV": {"rev-vdW-DF2": 0.99, "r²SCAN+rVV10": 0.91, "optB88-vdW": 1.07, "RPBE": 1.1, "range": "0.19 eV, 19% of their mean size (0.16 eV without RPBE)"}, "reaction_energy_eV": {"rev-vdW-DF2": 0.24, "r²SCAN+rVV10": 0.07, "optB88-vdW": 0.33, "RPBE": 0.36, "range": "0.29 eV, 116% of their mean size (0.26 eV without RPBE)", "signs": "agree"}, "rates": {"about": "By transition-state theory, at kT/h over the highest in free energy of the top and the two sides, with no tunnelling, diffusion or count of equivalent paths. Where two fragments meet, a constant is per site, and is to be multiplied by both coverages. The adsorbate's atoms vibrate harmonically on a rigid slab, with imaginary modes and those under 50 cm⁻¹ raised to that, which understates the entropy of what is loosely bound.", "°C": [200, 300, 400], "forward": {"rev-vdW-DF2_zero_point_change_to_the_top_eV": -0.15, "rev-vdW-DF2_prefactor_over_the_top_at_300_°C_per_s": "9.4e+12", "log10_rate_constant_per_s": {"rev-vdW-DF2": [3.9, 5.5, 6.7], "r²SCAN+rVV10": [4.8, 6.3, 7.3], "optB88-vdW": [3.0, 4.8, 6.1], "RPBE": [2.7, 4.5, 5.9], "range": [2.1, 1.8, 1.4], "range_without_RPBE": [1.8, 1.5, 1.2]}}, "backward": {"rev-vdW-DF2_zero_point_change_to_the_top_eV": -0.01, "rev-vdW-DF2_prefactor_over_the_top_at_300_°C_per_s": "9.9e+12", "log10_rate_constant_per_s": {"rev-vdW-DF2": [5.1, 6.5, 7.5], "r²SCAN+rVV10": [4.1, 5.7, 6.9], "optB88-vdW": [5.1, 6.5, 7.5], "RPBE": [5.1, 6.6, 7.6], "range": [1.0, 0.9, 0.7], "range_without_RPBE": [1.0, 0.8, 0.6]}}}, "in_rev-vdW-DF2": {"apart": {"CHCCHCC*": "C to 1 Al and 2 Ni; C to 1 Ni; C to 1 Al and 1 Ni (×2)", "CCCHCC*": "C to 1 Al and 2 Ni; C to 1 Al and 1 Ni (×2); C to 1 Al; C to 2 Al and 2 Ni", "H*": "H to 1 Al and 2 Ni"}, "along_the_path": {"before": {"eV_against_the_top_on_the_structures_mesh": -0.29, "parting_C6–H7_Å": 1.14, "bonded": "C to 1 Al and 2 Ni (×2); C to 1 Al and 1 Ni (×2)"}, "top": {"eV_against_the_top_on_the_structures_mesh": 0.0, "parting_C6–H7_Å": 1.62, "bonded": "C to 1 Al and 2 Ni (×2); C to 1 Al and 1 Ni (×2); C to 1 Al; H to 1 Ni"}, "after": {"eV_against_the_top_on_the_structures_mesh": -0.71, "parting_C6–H7_Å": 3.08, "bonded": "C to 1 Al and 2 Ni; C to 1 Al and 1 Ni (×2); C to 1 Al; C to 2 Al and 2 Ni; H to 1 Al and 2 Ni"}}, "at_the_top": {"bonds_to_the_slab_Å": {"C1–Ni(s)": [1.89, 2.15], "C1–Al(s)": [2.13], "C2–Ni(s)": [2.2], "C2–Al(s)": [2.26], "C3–Al(s)": [2.44], "C5–Ni(s)": [1.94], "C5–Al(s)": [2.27], "C6–Ni(s)": [2.0, 2.1], "C6–Al(s)": [2.03], "H7–Ni(s)": [1.5]}, "own_bonds_Å": {"C1–C2": 1.29, "C2–C3": 1.44, "C3–H4": 1.1, "C3–C5": 1.39, "C5–C6": 1.37}, "bader_charge_e": -2.27, "bader_charges_e": {"C1": -0.51, "C2": -0.53, "C3": -0.06, "H4": 0.08, "C5": -0.44, "C6": -0.78, "H7": -0.04}, "work_function_eV": {"clean": 4.89, "with_it": 4.51}, "d_band_centre_of_the_bonded_atoms_when_clean_eV": -1.53, "largest_move_of_a_slab_atom_Å": 0.25, "wavenumbers_cm-1": "811i 141 248 270 285 317 339 363 371 435 456 527 636 720 907 1029 1251 1506 1757 1827 3022", "structure_Å": "C1 0.00 0.00 1.22; C2 1.15 0.44 1.61; C3 2.48 0.70 2.11; H4 2.60 1.35 2.98; C5 3.56 0.11 1.46; C6 4.89 0.23 1.13; H7 5.42 1.72 1.47; Al(s) 1.32 -0.96 -0.15; Ni(s) 0.45 1.62 -0.12; Ni(s) -1.22 -0.74 -0.02; Al(s) 2.93 1.65 -0.09; Ni(s) 3.71 -0.93 -0.17; Al(s) 6.29 -0.85 0.14; Ni(s) 5.52 1.73 -0.03"}}, "run_times": ["a search for a fragment's poses with the learned potential PET-MAD (71 atoms): 330 s on 16 vCPUs (AMD EPYC).", "a search for a step's saddles with the learned potential PET-MAD (71 atoms): 317 s on 16 vCPUs (AMD EPYC).", "rev-vdW-DF2 search for a saddle and its ends in our DFT code, with the learned potential PET-MAD choosing the steps, 2 runs (71 atoms): 202 to 443 s each on 16 vCPUs (AMD EPYC).", "rev-vdW-DF2 relaxation of a slab in our DFT code (64 atoms): 23 s on 16 vCPUs (AMD EPYC).", "rev-vdW-DF2 single point on a slab in our DFT code, with a search for lower electronic states, 3 runs (64 to 71 atoms): 11 to 167 s each on 16 vCPUs (AMD EPYC).", "r²SCAN+rVV10 single point on a slab in our DFT code, with a search for lower electronic states, 2 runs (64 to 71 atoms): 71 to 98 s each on 16 vCPUs (AMD EPYC).", "optB88-vdW single point on a slab in our DFT code, with a search for lower electronic states, 2 runs (64 to 71 atoms): 18 to 39 s each on 16 vCPUs (AMD EPYC).", "RPBE single point on a slab in our DFT code, with a search for lower electronic states, 2 runs (64 to 71 atoms): 17 to 28 s each on 16 vCPUs (AMD EPYC).", "searches for saddles and their ends with a learned potential, and not DFT (71 atoms): 18 s on one shared H100.", "rev-vdW-DF2 force constants of an adsorbate by finite differences in our DFT code, 2 runs (71 atoms): 169 to 641 s each on 16 vCPUs (AMD EPYC, Intel Xeon)."]}